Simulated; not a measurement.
{"formula": "Mg3V2O8", "space_group": "Cmce", "property": "surface energy and band edges", "of": {"face": "(1 1 0)", "termination": "O, with half a plane of O at 0.52 Å and MgVO at 1.23 Å beneath it as cut"}, "method": {"name": "r²SCAN on a slab, with HSE06 for the band edges that are marked so", "program": "dft", "known_error": "In our tests on ten faces, ionisation energies were on average 0.4 eV off in HSE06 and 0.8 in r²SCAN, and up to 1.1 and 1.7 too low (MgO), and seven faces' affinities 0.3 and 0.4 eV off on average, and up to 0.9 and 1.2; the surface energy is untested."}, "notes": ["The band edges are the crystal's own, and leave out the face's states in the gap.", "The cut isn't flat, but goes round some atoms.", "The cut breaks 18.7 Mg–O (2.02 to 2.14 Å) bonds per nm², for the two new faces together.", "The slab is bare and stoichiometric. A learned potential (PET-OMat) chose its cut and starting positions, from which r²SCAN relaxed it, with its middle held. A reconstruction may have been missed.", "The remaining notes are on the crystal's structure and ground state.", "In our tests on thirteen oxides of pentavalent V, the gap in r²SCAN was from 13% narrower than the measured one to 30% wider, and more often wider."], "caution": "The crystal's structure or ground state is in some doubt; see the notes after the results.", "structure": {"cell": {"a": 6.031, "b": 11.438, "c": 8.29}, "sites": [["Mg", "4a", 0, 0, 0], ["Mg", "8e", 0.25, 0.1357, 0.25], ["V", "8f", 0, 0.1203, 0.6198], ["O", "8f", 0, 0.0025, 0.2459], ["O", "8f", 0, 0.2481, 0.7264], ["O", "16g", 0.2286, 0.1176, 0.5011]], "relaxed_in": "r²SCAN", "starting_structure": "a calculated one from the Materials Project", "slab": {"atoms": 78, "thickness_A": 16.0, "surface_cell": {"a": 6.47, "b": 8.29, "gamma": 90.0}}}, "values": {"surface_energy_J_per_m2": 1.04, "ionisation_energy_eV": 8.22, "electron_affinity_eV": 4.5, "ionisation_energy_hse06_eV": 8.98, "electron_affinity_hse06_eV": 4.02, "gap_at_face_eV": 2.93, "filled_surface_states_above_valence_top_eV": 0.79, "tensile_surface_stress_averaged_over_directions_N_per_m": 0.3, "outer_atoms_move_out_from_slab_middle_A": {"O": 0.11}}, "ground_state": {"method": "r²SCAN", "program": "dft", "energy_above_hull_meV_per_atom": 0, "magnetic_order": "none"}, "notes_on_the_results": {"notes": ["The remaining notes are on the crystal's structure and ground state.", "Learned potentials relaxed some other structures of this formula and put them higher, and DFT didn't calculate them, so one may still be lower."]}, "run_times": {"this_property": ["The learned potential PET-OMat, first guess at the structure, which DFT may not use (26 atoms): 13 s on 4 vCPUs (Intel Xeon).", "The learned potential PET-OMat, screening and relaxations of candidate slabs, 4 runs: from 3.6 min (at most 128 atoms, 1 face) to 17 min (at most 128 atoms, 12 faces) on 16 vCPUs (AMD EPYC), summing to 30 min.", "r²SCAN relaxation in a fixed cell, 6 runs (cell with vacuum): from 82 s (52 atoms, 6 k-points, 7 steps) to 11 min (156 atoms, 4 k-points, 6 steps) on 16 vCPUs (AMD EPYC), summing to 23 min.", "r²SCAN single point, 7 runs (cell with vacuum): from 25 s (52 atoms, 12 k-points) to 6.1 min (156 atoms, 6 k-points) on 16 vCPUs (AMD EPYC), summing to 15 min.", "r²SCAN single point, 5 runs: from 14 s (26 atoms, 60 k-points) to 42 s (52 atoms, 4 k-points, cell with vacuum) on 4 vCPUs (AMD EPYC), summing to 1.9 min.", "r²SCAN single point with band energies, 3 runs (cell with vacuum): from 2.9 min (78 atoms, 12 k-points, bands at 16 k-points) to 19 min (156 atoms, 6 k-points, bands at 14 k-points) on 16 vCPUs (AMD EPYC), summing to 25 min.", "r²SCAN single point with band energies, 2 runs (26 atoms, bands at 1 k-point): 8 s (3×3×3 k-mesh) and 10 s (32 k-points) on 4 vCPUs (AMD EPYC).", "HSE06 single point with band energies (26 atoms, 3×3×3 k-mesh, bands at 2 k-points): 51 s on 16 vCPUs (AMD EPYC).", "HSE06 single point (104 atoms, 4 k-points, cell with vacuum): 2.2 h on 32 vCPUs (AMD EPYC).", "HSE06 single point, 2 runs (52 atoms, 4 k-points, cell with vacuum): 6.6 to 9.2 min each on 16 vCPUs (AMD EPYC).", "Together these used 99 vCPU-hours.", "These runs were for 3 cuts of its faces together."]}}